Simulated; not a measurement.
{"material": "amorphous SiO₂/largely crystalline HfO₂ with an oxide layer of 75% Ba and 25% Lu", "family": "dipole layers between amorphous silica and largely crystalline hafnia", "design": {"dopant": "Ba", "codopant": "Lu", "share": 25}, "added_cations_1e14_per_cm2": {"Ba": 5.44, "Lu": 1.81}, "method": "Learned potentials made this structure. NEP89 quenched the two films, and PET-MAD relaxed them, and then, with every mass set to 25 u, melted the middle of the stack at 5000 K, held it at 3200 K for 4.5 ps, cooled it to 1400 K in 9 ps and then to 100 K, and relaxed it. r²SCAN at 500 eV (PAW, Γ point, dipole correction) then relaxed it for up to 12 steps, towards 0.12 eV/Å. Atoms tagged 0 stayed where the potentials put them, and those tagged 2 moved as one body. The undoped stacks' and crystalline oxides' values were calculated beforehand in the DFT code, with the same PAW files. A threshold shift is the vacuum step of a blank, which is the same stack with a layer of HfO₂, less this stack's.", "check_against_measurements": "This method missed its check: for six elements, differences between mean shifts were 0.32 V off, where 0.25 was allowed and predicting no change gives 0.44. That supports a large change's direction, and not its size. The other quantities are unchecked. No measured shift was compared for Ba. No measured shift was compared for Lu.", "limits": "There is no silicon channel, gate metal or fixed charge, and the layer was put at the interface by hand. The potentials have no explicit long-range electrostatics. PET-MAD's energies favour large dipoles more than r²SCAN's do, so it probably exaggerates differences between layers. The slab's free faces can set its gap. The melt's height is fixed by an assumed volume for each oxide, which the added thickness mostly repeats.", "note": "This is one small glass. Its step scatters from glass to glass by 0.6 to 1.2 V, depending on the layer, so only the mean of many is a prediction. A state's shares are as the DFT code divides it among the atoms, and another division would give other shares.", "zero_of_the_shifts": "The blank only adds HfO₂ to HfO₂, which should shift nothing, yet its vacuum step lies 0.26 ± 0.05 V from that of the stack with no layer, for an unknown cause. So the zero of these shifts is unsure by about that much, and those from the blank were mostly more negative than the measured ones.", "threshold_shift_of_all_cells_V": {"mean": -1.091, "standard_error": 0.083, "cells": 128, "mean_from_the_stack_with_no_layer": -0.827}, "r2SCAN": {"vacuum_step_hafnia_less_silica_eV": -0.245, "slab_gap_eV": 3.734, "highest_filled_state_shares": {"Si": 0.0, "O": 0.94, "Hf": 0.04, "Ba": 0.02, "Lu": 0.0}, "lowest_empty_state_shares": {"Si": 0.23, "O": 0.66, "Hf": 0.01, "Ba": 0.09, "Lu": 0.01}, "threshold_shift_V": -1.382, "largest_force_left_eV_per_angstrom": 0.1, "dopants": {"Ba": {"effective_coordination_number": 5.16, "oxygen_bond_angstrom": 2.671, "share_of_its_oxygens_on_Si": 0.54, "share_of_its_oxygens_on_Hf": 0.5}, "Lu": {"effective_coordination_number": 5.21, "oxygen_bond_angstrom": 2.175, "share_of_its_oxygens_on_Si": 0.45, "share_of_its_oxygens_on_Hf": 0.64}}, "Si_O_Si_bridges": 43, "oxygens_on_one_Si": 10, "O_O_bonds": 0}, "structure_from_the_learned_potentials": {"cell_angstrom": [10.5, 10.5, 30.0], "elements": "Si Si O O Si O O Si O Si Si Si O O O O Si Si O O O O Si O O O O O Si O Si O O O O O Si O Si O Si O O O O O O O O O Si O Si Si Si Si O Si O O O O O Si Si O O O O O O Si O O O O O O Hf O O O O O Hf O O Hf O Hf O O Hf O O O Hf Hf O Hf Hf O O Hf O O O O Hf Hf O Hf Hf Hf O O O O Hf O O O O O O O Hf O Hf Hf O O Hf O O O O Hf Hf Hf O Hf O O Ba O O O O Ba Ba Lu O O Ba Ba Lu Ba O O O", "tags": "10011110111001011101001010100101101010011100011111101000111000010011101011221221211222222111112112122221121222212121111222111111212221212121112211111111111111111", "positions_angstrom": [[8.396, 0.103, 12.413], [10.06, 7.42, 6.552], [2.42, 7.739, 7.691], [3.889, 8.007, 9.915], [9.799, 5.156, 13.481], [0.698, 3.577, 9.731], [6.55, 4.118, 10.852], [6.4, 3.985, 7.099], [7.138, 0.428, 11.397], [0.817, 0.808, 12.327], [9.511, 8.054, 13.252], [7.18, 6.887, 6.246], [9.618, 8.591, 7.604], [4.546, 8.607, 12.404], [2.889, 2.609, 8.615], [1.059, 8.994, 9.918], [0.062, 4.833, 10.539], [7.756, 3.793, 9.825], [6.654, 5.325, 6.156], [0.566, 6.304, 10.057], [2.307, 5.9, 5.895], [6.117, 7.909, 5.515], [5.088, 4.514, 11.472], [0.992, 3.598, 7.089], [4.055, 4.158, 10.277], [8.722, 7.001, 5.686], [8.829, 3.872, 13.655], [6.251, 1.048, 8.662], [8.091, 9.01, 7.969], [4.771, 3.84, 12.872], [3.432, 8.661, 8.541], [1.704, 0.826, 10.927], [0.125, 5.446, 14.856], [0.709, 1.144, 8.536], [8.29, 1.225, 13.588], [4.889, 4.062, 7.668], [9.435, 2.365, 14.052], [2.571, 5.163, 8.369], [4.986, 8.916, 6.14], [2.347, 7.236, 11.716], [1.514, 0.03, 9.492], [10.381, 8.008, 11.926], [0.806, 8.001, 5.648], [0.138, 6.085, 7.313], [6.625, 2.439, 6.518], [8.33, 7.43, 16.09], [8.177, 2.194, 9.847], [0.31, 4.908, 12.2], [9.881, 0.168, 11.783], [8.97, 4.697, 10.374], [3.969, 7.522, 11.443], [2.778, 10.134, 8.534], [1.006, 7.654, 10.854], [1.266, 2.675, 8.424], [3.678, 4.028, 8.735], [6.469, 0.862, 7.038], [4.851, 6.149, 11.673], [4.705, 8.481, 15.857], [8.264, 9.109, 13.067], [7.447, 4.266, 8.298], [7.717, 10.283, 6.982], [4.834, 8.659, 7.747], [3.55, 8.438, 5.454], [7.408, 0.745, 9.789], [1.484, 5.181, 7.143], [7.299, 7.582, 7.732], [0.238, 2.194, 13.015], [8.067, 9.785, 9.409], [8.877, 6.51, 13.281], [5.354, 0.035, 6.113], [3.63, 9.707, 15.735], [2.321, 7.546, 6.076], [2.621, 2.356, 18.71], [4.922, 0.943, 20.73], [3.568, 4.362, 24.495], [6.014, 7.856, 24.543], [7.92, 0.813, 20.761], [6.334, 6.105, 22.731], [7.45, 0.857, 23.011], [0.981, 8.317, 16.923], [3.613, 6.101, 22.535], [10.407, 1.829, 19.431], [1.42, 0.859, 16.859], [8.867, 9.604, 22.534], [7.451, 4.356, 23.017], [8.821, 7.857, 24.492], [3.567, 0.857, 24.486], [2.202, 7.854, 23.012], [6.009, 0.852, 24.536], [10.142, 6.985, 16.259], [4.897, 7.818, 20.601], [2.543, 6.417, 18.691], [8.952, 9.411, 20.356], [7.828, 2.76, 18.795], [8.815, 0.859, 24.487], [5.406, 9.734, 19.119], [1.127, 7.89, 19.016], [10.115, 6.104, 24.12], [2.608, 9.474, 18.876], [2.202, 4.356, 23.017], [4.867, 9.602, 24.114], [6.332, 2.607, 22.728], [1.087, 9.605, 22.733], [6.568, 4.399, 18.661], [2.822, 4.399, 16.216], [6.013, 4.352, 24.546], [5.248, 2.897, 19.217], [8.861, 2.61, 22.534], [4.864, 6.103, 24.122], [2.199, 0.856, 23.015], [3.612, 2.612, 22.536], [9.003, 6.04, 20.282], [7.454, 7.854, 23.016], [3.624, 2.519, 20.412], [1.083, 6.104, 22.726], [0.006, 9.696, 19.122], [5.242, 7.829, 17.297], [7.626, 7.85, 20.869], [9.025, 2.793, 20.412], [8.819, 4.362, 24.492], [3.615, 9.602, 22.53], [1.082, 2.605, 22.725], [2.374, 0.817, 20.849], [2.342, 7.86, 20.882], [2.815, 4.36, 20.882], [10.132, 4.435, 20.14], [1.409, 0.671, 18.846], [7.803, 9.325, 18.743], [10.114, 9.604, 24.122], [3.561, 6.22, 20.431], [0.764, 7.852, 24.542], [0.758, 0.856, 24.544], [4.864, 2.605, 24.121], [6.243, 1.043, 17.278], [0.762, 4.352, 24.543], [7.596, 4.419, 20.866], [3.571, 7.855, 24.485], [3.884, 9.632, 20.437], [10.113, 2.605, 24.119], [6.302, 7.883, 19.119], [5.062, 5.703, 19.193], [6.391, 1.048, 19.216], [6.338, 9.603, 22.723], [8.861, 6.107, 22.534], [2.73, 5.192, 13.846], [1.705, 0.088, 13.446], [5.84, 4.633, 16.835], [10.173, 7.676, 20.496], [9.708, 2.184, 15.578], [0.56, 3.677, 17.471], [4.102, 2.163, 16.641], [3.991, 5.845, 17.172], [5.973, 8.969, 14.995], [7.619, 6.173, 18.794], [4.69, 0.198, 13.316], [6.574, 6.248, 14.686], [1.55, 9.816, 15.51], [8.028, 10.17, 16.226], [10.29, 6.388, 18.166], [10.405, 8.408, 14.538], [4.017, 7.057, 15.302]]}, "structure_after_r2SCAN": {"cell_angstrom": [10.5, 10.5, 30.0], "elements": "Si Si O O Si O O Si O Si Si Si O O O O Si Si O O O O Si O O O O O Si O Si O O O O O Si O Si O Si O O O O O O O O O Si O Si Si Si Si O Si O O O O O Si Si O O O O O O Si O O O O O O Hf O O O O O Hf O O Hf O Hf O O Hf O O O Hf Hf O Hf Hf O O Hf O O O O Hf Hf O Hf Hf Hf O O O O Hf O O O O O O O Hf O Hf Hf O O Hf O O O O Hf Hf Hf O Hf O O Ba O O O O Ba Ba Lu O O Ba Ba Lu Ba O O O", "tags": "10011110111001011101001010100101101010011100011111101000111000010011101011221221211222222111112112122221121222212121111222111111212221212121112211111111111111111", "positions_angstrom": [[8.329, 0.023, 12.375], [10.06, 7.42, 6.552], [2.42, 7.739, 7.691], [3.801, 7.854, 9.849], [9.624, 5.038, 13.335], [0.689, 3.57, 9.708], [6.541, 4.233, 10.842], [6.4, 3.985, 7.099], [7.079, 0.42, 11.374], [0.73, 0.736, 12.319], [9.33, 7.908, 13.12], [7.18, 6.887, 6.246], [9.618, 8.591, 7.604], [4.498, 8.77, 12.175], [2.889, 2.609, 8.615], [1.032, 9.004, 9.91], [0.051, 4.845, 10.476], [7.734, 3.83, 9.836], [6.654, 5.325, 6.156], [0.631, 6.288, 10.012], [2.307, 5.9, 5.895], [6.117, 7.909, 5.515], [5.069, 4.563, 11.478], [0.992, 3.598, 7.089], [4.058, 4.165, 10.272], [8.722, 7.001, 5.686], [8.668, 3.736, 13.411], [6.251, 1.048, 8.662], [8.091, 9.01, 7.969], [4.793, 3.847, 12.861], [3.432, 8.661, 8.541], [1.642, 0.832, 10.931], [-0.089, 5.269, 14.727], [0.709, 1.144, 8.536], [8.231, 1.083, 13.602], [4.889, 4.062, 7.668], [9.303, 2.31, 14.017], [2.571, 5.163, 8.369], [4.986, 8.916, 6.14], [2.269, 7.318, 11.768], [1.503, 0.032, 9.499], [10.203, 7.916, 11.786], [0.806, 8.001, 5.648], [0.138, 6.085, 7.313], [6.625, 2.439, 6.518], [8.125, 7.258, 15.964], [8.133, 2.226, 9.883], [0.235, 4.854, 12.126], [9.8, 0.127, 11.725], [8.965, 4.757, 10.278], [3.888, 7.554, 11.428], [2.778, 10.134, 8.534], [0.956, 7.658, 10.838], [1.266, 2.675, 8.424], [3.678, 4.028, 8.735], [6.469, 0.862, 7.038], [4.738, 6.175, 11.725], [4.528, 8.211, 15.715], [8.132, 9.014, 12.949], [7.447, 4.266, 8.298], [7.717, 10.283, 6.982], [4.834, 8.659, 7.747], [3.55, 8.438, 5.454], [7.396, 0.759, 9.796], [1.484, 5.181, 7.143], [7.299, 7.582, 7.732], [0.162, 2.103, 13.056], [8.07, 9.803, 9.397], [8.687, 6.375, 13.117], [5.354, 0.035, 6.113], [3.49, 9.467, 15.647], [2.321, 7.546, 6.076], [2.274, 2.029, 18.557], [4.562, 0.624, 20.577], [3.174, 4.064, 24.349], [5.619, 7.558, 24.397], [7.54, 0.528, 20.632], [5.939, 5.806, 22.584], [7.056, 0.558, 22.864], [0.75, 8.033, 16.812], [3.218, 5.803, 22.388], [10.04, 1.546, 19.298], [1.029, 0.527, 16.69], [8.472, 9.306, 22.388], [7.056, 4.057, 22.87], [8.426, 7.559, 24.345], [3.173, 0.559, 24.34], [1.807, 7.555, 22.866], [5.614, 0.554, 24.389], [9.911, 6.742, 16.143], [4.514, 7.52, 20.448], [2.199, 6.129, 18.534], [8.587, 9.136, 20.24], [7.455, 2.436, 18.654], [8.42, 0.56, 24.341], [4.965, 9.419, 18.927], [0.774, 7.606, 18.911], [9.72, 5.806, 23.974], [2.218, 9.192, 18.747], [1.807, 4.058, 22.871], [4.472, 9.304, 23.968], [5.938, 2.308, 22.582], [0.692, 9.307, 22.586], [6.214, 4.085, 18.561], [2.55, 4.172, 16.064], [5.618, 4.053, 24.4], [4.88, 2.568, 19.048], [8.466, 2.312, 22.388], [4.47, 5.805, 23.976], [1.804, 0.558, 22.869], [3.217, 2.314, 22.39], [8.619, 5.759, 20.161], [7.059, 7.556, 22.87], [3.265, 2.203, 20.27], [0.688, 5.806, 22.579], [-0.392, 9.404, 18.961], [5.021, 7.501, 17.135], [7.253, 7.577, 20.72], [8.638, 2.487, 20.269], [8.424, 4.064, 24.346], [3.22, 9.304, 22.384], [0.687, 2.307, 22.579], [1.996, 0.525, 20.697], [1.959, 7.553, 20.734], [2.434, 4.047, 20.718], [9.732, 4.151, 20.007], [1.021, 0.378, 18.677], [7.386, 9.14, 18.654], [9.719, 9.306, 23.975], [3.187, 5.904, 20.288], [0.369, 7.554, 24.396], [0.363, 0.558, 24.398], [4.469, 2.307, 23.975], [5.924, 0.717, 17.091], [0.367, 4.054, 24.396], [7.203, 4.123, 20.708], [3.176, 7.557, 24.338], [3.493, 9.336, 20.297], [9.718, 2.307, 23.973], [5.944, 7.614, 19.008], [4.693, 5.367, 19.081], [6.031, 0.69, 19.042], [5.943, 9.305, 22.576], [8.466, 5.808, 22.388], [2.542, 4.98, 13.729], [1.577, -0.065, 13.399], [5.524, 4.344, 16.72], [9.787, 7.395, 20.368], [9.455, 2.324, 15.561], [0.316, 3.524, 17.476], [3.767, 1.921, 16.535], [3.705, 5.602, 17.041], [5.82, 8.675, 14.882], [7.251, 5.89, 18.659], [4.789, 0.114, 13.466], [6.408, 5.904, 14.687], [1.402, 9.494, 15.387], [7.885, 9.94, 16.187], [9.955, 6.127, 18.038], [10.225, 8.202, 14.413], [3.791, 6.829, 15.125]]}, "run_times": ["melt and quench of 2 cells with the learned potential PET-MAD, 64 runs (161 atoms): 1,954 to 5,116 s each on 4 vCPUs (AMD EPYC, Intel Xeon).", "r²SCAN relaxation, 128 runs (161 atoms): 110 to 1,022 s each on 16 vCPUs (AMD EPYC, Intel Xeon).", "HSE06 single point, 4 runs (161 atoms): 421 to 685 s each on 16 vCPUs (AMD EPYC, Intel Xeon)."]}